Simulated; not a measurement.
{"formula": "Ba3In2Sn4", "space_group": "C2/m", "property": "Mössbauer parameters", "of": {"nucleus": "119Sn"}, "method": {"name": "r²SCAN", "program": "dft", "known_error": "In our tests its isomer shifts missed 27 measured ones by 0.12 mm/s on average, and its splittings were typically a quarter off, and too large for tin(II)."}, "notes": ["The parameters are for atoms at rest. Velocities are for the γ ray of 23.87 keV. The splitting has the sign of eQVzz, for the excited level's tabulated quadrupole moment Q of −132 mb (Stone, IAEA, INDC(NDS)-0833, 2021). A site's number counts its element's sites in the structure's order.", "The isomer shift is against CaSnO₃ or SnO₂, from the density at the nucleus by a straight line that is fitted to the measured shifts of 27 sites. How well it ranks similar crystals hasn't been tested.", "Spin–orbit coupling is left out, which can move the gradients at and beside In and Sn. In our tests it moved some heavy elements' by next to nothing, and Bi's in Bi₂Se₃ by over half.", "Where the asymmetry is near 1, the signs and Vzz's axis say little."], "values": {"sites": {"Sn1": {"isomer_shift_mm_per_s": 2.08, "quadrupole_splitting_mm_per_s": 0.36, "Vzz_1e21_V_per_m2": -3.79, "asymmetry": 0.94, "Vzz_axis": "at 67° to its shortest bond (to In)"}, "Sn2": {"isomer_shift_mm_per_s": 2.12, "quadrupole_splitting_mm_per_s": 1.4, "Vzz_1e21_V_per_m2": -16.7, "asymmetry": 0.28, "Vzz_axis": "at 63° to its shortest bond (to In)"}}, "mean_isomer_shift_mm_per_s": 2.1}, "structure": {"cell": {"a": 13.831, "b": 4.776, "c": 10.07, "beta": 110.71}, "sites": [["Ba", "2a", 0, 0, 0], ["Ba", "4i", 0.3884, 0, 0.3195], ["In", "4i", 0.2975, 0, 0.6593], ["Sn", "4i", 0.1011, 0, 0.3927], ["Sn", "4i", 0.2952, 0, 0.9548]], "relaxed_in": "r²SCAN", "starting_structure": "a calculated one from the Alexandria database"}, "ground_state": {"method": "r²SCAN", "program": "dft", "energy_above_hull_meV_per_atom": 20, "magnetic_order": "none"}, "notes_on_the_results": {"notes": ["By Löwdin's projections, Sn1's valence shell holds 1.36 s and 2.89 p electrons, of which the p orbital along the axis of Vzz holds 1.01 electrons, and the two across it 0.94 each on average; Sn2's valence shell holds 1.38 s and 2.80 p electrons, of which the p orbital along the axis of Vzz holds 1.10 electrons, and the two across it 0.85 each on average. These counts move charge from anions to cations, so they compare only between sites with like neighbours, and to about 0.03 electron. In our tests such counts followed large changes of a gradient, but not always those of about 10%. In a few test crystals an s electron was worth about +3.6 mm/s of shift, and a p electron −0.4."]}, "run_times": {"this_property": ["r²SCAN single point with electric field gradients, 2 runs (9 atoms): 24 s (768 k-points) and 35 s (1,512 k-points) on 16 vCPUs (AMD EPYC).", "r²SCAN single point (9 atoms, 288 k-points): 14 s on 16 vCPUs (AMD EPYC).", "Together these used 19 vCPU-minutes."]}}